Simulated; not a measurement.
{"formula": "C13H10N4S", "space_group": "C2/c", "property": "electric field gradients and quadrupole couplings", "method": {"name": "r²SCAN+rVV10", "program": "dft", "known_error": "In our tests on 74 crystals, 83 quadrupole couplings of various elements lay typically 10% from the measured ones, and within 25% four times in five, though small ones can be far off."}, "notes": ["The gradients are for atoms at rest. Vzz is the tensor's principal value of largest size. A coupling is the size of eQVzz/h, for the isotope's tabulated quadrupole moment Q (Stone, IAEA, INDC(NDS)-0833, 2021). A site's number counts its element's sites in the structure's order.", "Our tests had no ²H, and no ¹⁴N in a molecule. Where water or a CH₃, NH₃ or NH₄ group turns, a measured coupling is an average, and can be far smaller."], "caution": "Some of these results are doubtful; see the notes after them.", "values": {"sites": {"C1": {"Vzz_1e21_V_per_m2": -1.99, "asymmetry": 0.49}, "C2": {"Vzz_1e21_V_per_m2": 2.72, "asymmetry": 0.35}, "C3": {"Vzz_1e21_V_per_m2": 3.23, "asymmetry": 0.98}, "C4": {"Vzz_1e21_V_per_m2": 2.97, "asymmetry": 0.11}, "C5": {"Vzz_1e21_V_per_m2": 2.84, "asymmetry": 0.36}, "C6": {"Vzz_1e21_V_per_m2": 3.46, "asymmetry": 0.04}, "C7": {"Vzz_1e21_V_per_m2": 3.34, "asymmetry": 0.2}, "H1": {"Vzz_1e21_V_per_m2": 2.88, "asymmetry": 0.08, "isotope": "2H", "quadrupole_coupling_size_MHz": 0.199, "highest_NQR_line_MHz": 0.153}, "H2": {"Vzz_1e21_V_per_m2": 2.89, "asymmetry": 0.06, "isotope": "2H", "quadrupole_coupling_size_MHz": 0.2, "highest_NQR_line_MHz": 0.153}, "H3": {"Vzz_1e21_V_per_m2": 2.65, "asymmetry": 0.06, "isotope": "2H", "quadrupole_coupling_size_MHz": 0.183, "highest_NQR_line_MHz": 0.14}, "H4": {"Vzz_1e21_V_per_m2": 2.89, "asymmetry": 0.06, "isotope": "2H", "quadrupole_coupling_size_MHz": 0.2, "highest_NQR_line_MHz": 0.153}, "H5": {"Vzz_1e21_V_per_m2": 2.88, "asymmetry": 0.05, "isotope": "2H", "quadrupole_coupling_size_MHz": 0.199, "highest_NQR_line_MHz": 0.152}, "N1": {"Vzz_1e21_V_per_m2": -6.73, "asymmetry": 0.87, "Vzz_axis": "at 87° to its shortest bond (to N)", "isotope": "14N", "quadrupole_coupling_size_MHz": 3.33, "highest_NQR_line_MHz": 3.22}, "N2": {"Vzz_1e21_V_per_m2": -8.99, "asymmetry": 0.77, "Vzz_axis": "at 70° to its shortest bond (to N)", "isotope": "14N", "quadrupole_coupling_size_MHz": 4.44, "highest_NQR_line_MHz": 4.19}, "S": {"Vzz_1e21_V_per_m2": 22.9, "asymmetry": 0.39, "isotope": "33S", "quadrupole_coupling_size_MHz": 38.4, "highest_NQR_line_MHz": 19.7}}}, "structure": {"cell": {"a": 14.686, "b": 11.806, "c": 6.744, "beta": 95.74}, "sites": [["C", "4e", 0, 0.0044, 0.25], ["C", "8f", 0.0772, 0.3468, 0.9336], ["C", "8f", 0.1035, 0.2616, 0.8091], ["C", "8f", 0.1385, 0.434, 0.9844], ["C", "8f", 0.1887, 0.2608, 0.736], ["C", "8f", 0.2246, 0.434, 0.9152], ["C", "8f", 0.2497, 0.3477, 0.791], ["H", "8f", 0.0116, 0.343, 0.9934], ["H", "8f", 0.1196, 0.5006, 0.0828], ["H", "8f", 0.1821, 0.1527, 0.2586], ["H", "8f", 0.2066, 0.1917, 0.6416], ["H", "8f", 0.2264, 0, 0.0398], ["N", "8f", 0.0456, 0.1662, 0.7654], ["N", "8f", 0.0764, 0.0621, 0.7753], ["S", "4e", 0, 0.1475, 0.25]], "relaxed_in": "r²SCAN+rVV10", "starting_structure": "a measured one from the Crystallography Open Database"}, "ground_state": {"method": "r²SCAN+rVV10", "program": "dft", "energy_above_hull_meV_per_atom": 317, "magnetic_order": "none"}, "notes_on_the_results": {"notes": ["By Löwdin's projections, N1's p orbital along the axis of Vzz holds 1.40 electrons, and the two across it 1.10 each on average; N2's p orbital along the axis of Vzz holds 1.53 electrons, and the two across it 1.09 each on average. These counts move charge from anions to cations, so they compare only between sites with like neighbours, and to about 0.03 electron. In our tests such counts followed large changes of a gradient, but not always those of about 10%.", "Where the asymmetry is near 1, Vzz's sign and axis say little.", "The remaining notes are on the crystal's structure and ground state.", "Its volume ends 7% smaller than in the measured structure from which it began. The calculation leaves out thermal and zero-point expansion.", "In our tests on crystals of molecules, so narrow a gap in r²SCAN+rVV10 was typically 25 to 40% narrower than HSE06's, which may itself be too narrow."]}, "run_times": {"this_property": ["r²SCAN+rVV10 single point with electric field gradients (56 atoms, 75 k-points): 29 s on 16 vCPUs (Intel Xeon).", "r²SCAN+rVV10 single point (56 atoms, 75 k-points): 23 s on 16 vCPUs (AMD EPYC).", "Together these used 14 vCPU-minutes."]}}